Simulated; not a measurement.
{"formula": "TaNb6In", "space_group": "Pm-3", "property": "optical response and colour of a metal", "method": {"name": "r²SCAN", "program": "dft", "known_error": "In our tests on 21 metals, its reflectance near 633 nm missed the measured one by 4 percentage points in the median, but by 19 to 28 in copper, TiN and AuAl₂, and in an earlier test by 38 in VN."}, "notes": ["The spectrum is that of independent particles, without local fields or spin–orbit coupling. The free electrons' damping isn't calculated, but taken as 0.1 eV. The transitions between bands are smeared by 0.1 eV, and their lifetimes, which would smooth peaks and dips, are left out.", "A reflectance is a flat surface's at normal incidence, and the colour is that of its mirror reflection in daylight. They and ε are means over polarisations. The film is free-standing and has that mean ε, and the sunlight is AM1.5G. The sphere is far smaller than the wavelength, and a value for a range is a mean over photon energy.", "The lowest plasmon is taken as the first energy at which ε₁ rises through zero with an ε₂ under 2, or under 5 if that zero is sharp. The strongest peak of energy loss can lie far higher. Over 8 eV ε₁ often grazes zero, so the plasmon can be many eV wide, and another zero could have counted. Its energy hasn't been tested against measurement."], "structure": {"cell": {"a": 5.289}, "sites": [["Ta", "1a", 0, 0, 0], ["Nb", "6f", 0.2429, 0, 0.5], ["In", "1b", 0.5, 0.5, 0.5]], "relaxed_in": "r²SCAN", "starting_structure": "a calculated one from the Open Quantum Materials Database"}, "values": {"unscreened_plasma_energy_of_free_electrons_eV": 3.06, "lowest_plasmon_eV": 20.1, "interband_onset_eV": null, "reflectance_percent": {"450 nm": 58, "550 nm": 61, "633 nm": 62, "650 nm": 62}, "permittivity_at_633_nm": {"ε1": -5.2, "ε2": 28}, "interband_ε2": {"0.5 eV": 153, "0.75 eV": 92, "1 eV": 62, "1.25 eV": 51, "1.5 eV": 39, "2 eV": 28, "3 eV": 16, "5 eV": 11}, "plasmonic_quality_−ε1/ε2_at_633_nm": 0.19, "colour_CIELAB": {"L*": 83, "a*": 0, "b*": 3, "C*": 3}, "sunlight_absorbed_by_an_opaque_piece_percent": 34, "daylight_through_a_10_nm_film_percent": 17, "absorption_of_a_small_sphere_in_water_um2_per_um3": {"400 to 700 nm": 13, "700 to 1350 nm": 3.3}, "mean_interband_ε2_from_800_to_2500_nm": 72}, "ground_state": {"method": "r²SCAN", "program": "dft", "energy_above_hull_meV_per_atom": 0, "magnetic_order": "none"}, "notes_on_the_results": {"notes": ["The mean ε₁ first rises through zero at 0.22 eV, but with an ε₂ of 275 that is too damped to count as a plasmon. The lowest zero that is sharp, or has little loss, is the plasmon at 20.10 eV.", "The mean ε₂ of the transitions between bands is already over 1 at 0.3 eV, the lowest energy that is looked at, so no onset is given. A clear window, in which it stays under 1 just above the plasmon, is looked for only where the plasmon lies under 5 eV.", "The absorption of a small sphere of it in water has no strong, clear peak between 0.5 and 5 eV, but rises to 47 μm² per μm³ by 5 eV. The sphere's plasmon needs ε₁ near −3.5 and a small ε₂."]}, "run_times": {"this_property": ["r²SCAN single point with independent-particle optics (8 atoms, 432 k-points, 79 empty bands): 7.7 min on 4 vCPUs (AMD EPYC)."]}}